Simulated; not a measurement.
{"series": "Core levels of the products of the adsorption of the compounds MCp2 on bare Ir(111)", "what_changes": "the central atom M", "about": "These values are gathered from the members' own records, and the series may have further members that aren't given here. A pair of members is compared in the methods that have both. The methods disagree on it if two put it in opposite orders, each by more than any stated margin, and it's otherwise too close to tell if one is within that margin. Signs are counted likewise. A percentage is null where the mean size is within the margin. Agreement between methods doesn't show that they're right.", "quantities": [{"quantity": "shift of the named atom's line from the free molecule's, in eV", "methods_and_checks": ["Plane-wave PAW DFT in VASP 6.6.1, as the difference of total energies with and without a core hole, corrected on a surface for the hole's periodic images. Each functional takes the same structure, which r²SCAN+rVV10 in our DFT code relaxed, mostly from a learned potential's proposal. Each element's binding energies are tied to one measured line, so the functionals' agreement on their size shows little, and it's their changes between members that test them. The runs have a frozen core, and on our test molecules r²SCAN's 2p shifts of Al, Si, P and S were on average 6 to 7% larger than all-electron PySCF's, by up to 0.6 eV, and some metals' were off by as large a share or more. A small shift whose initial- and final-state parts nearly cancel can be off by a larger one. A member with unlike atoms of an element gives the sort that its note names. Unless the quantity names an element, that atom can be of another element from one member to the next, as the one that binds comes first. Outside metals each face has its own zero, its vacuum level, so a change of binding energy between faces includes that of their potentials, and spectra wouldn't show it as it stands. Members can differ in their site and coverage, and their own records have the known errors."], "members": [{"member": "MgCp2", "note": "2p3/2 of Mg in C5H5Mg, bonded to 5 C, and to 3 Ir of the surface; counted from free MgCp2's Mg bonded to 10 C; its sort is unchecked against measurements", "r²SCAN": -1.55, "RPBE": -1.61, "PBEsol": -1.41}, {"member": "RuCp2", "note": "3d5/2 of Ru in C10H8Ru, bonded to 10 C, and to 2 Ir of the surface; counted from free RuCp2's Ru bonded to 10 C; its sort is unchecked against measurements", "r²SCAN": 0.48, "RPBE": 0.37, "PBEsol": 0.57}], "agreement": {"margin": 0.1, "all methods": {"on_each_member's_sign": {"agree": 2, "disagree": 0}, "on_each_pair's_order": {"agree": 1, "disagree": 0}}, "RPBE against r²SCAN": {"on_each_member's_sign": {"agree": 2, "disagree": 0}, "on_each_pair's_order": {"agree": 1, "disagree": 0}, "mean_difference": -0.085, "mean_absolute_difference_as_percent_of_the_mean_size": 8.4, "mean_absolute_difference_in_changes_between_members_as_percent_of_their_mean_size": 2.5}, "PBEsol against r²SCAN": {"on_each_member's_sign": {"agree": 2, "disagree": 0}, "on_each_pair's_order": {"agree": 1, "disagree": 0}, "mean_difference": 0.115, "mean_absolute_difference_as_percent_of_the_mean_size": 11.3, "mean_absolute_difference_in_changes_between_members_as_percent_of_their_mean_size": 2.5}}}, {"quantity": "C 1s binding energy from the Fermi level, in eV", "methods_and_checks": ["Plane-wave PAW DFT in VASP 6.6.1, as the difference of total energies with and without a core hole, corrected on a surface for the hole's periodic images. Each functional takes the same structure, which r²SCAN+rVV10 in our DFT code relaxed, mostly from a learned potential's proposal. Each element's binding energies are tied to one measured line, so the functionals' agreement on their size shows little, and it's their changes between members that test them. The runs have a frozen core, and on our test molecules r²SCAN's 2p shifts of Al, Si, P and S were on average 6 to 7% larger than all-electron PySCF's, by up to 0.6 eV, and some metals' were off by as large a share or more. A small shift whose initial- and final-state parts nearly cancel can be off by a larger one. A member with unlike atoms of an element gives the sort that its note names. Unless the quantity names an element, that atom can be of another element from one member to the next, as the one that binds comes first. Outside metals each face has its own zero, its vacuum level, so a change of binding energy between faces includes that of their potentials, and spectra wouldn't show it as it stands. Members can differ in their site and coverage, and their own records have the known errors."], "members": [{"member": "MgCp2", "note": "1s of C in C5H5, bonded to H and 2 C, and to Ir of the surface; its sort is unchecked against measurements", "r²SCAN": 284.18, "RPBE": 284.22, "PBEsol": 284.31}, {"member": "RuCp2", "note": "1s of C in C10H8Ru, bonded to 2 C and Ru, and to Ir of the surface; its sort is unchecked against measurements", "r²SCAN": 284.28, "RPBE": 284.33, "PBEsol": 284.49}], "agreement": {"margin": 0.1, "all methods": {"on_each_member's_sign": {"agree": 2, "disagree": 0}, "on_each_pair's_order": {"agree": 0, "disagree": 0, "too_close_to_tell": 1}}, "RPBE against r²SCAN": {"on_each_member's_sign": {"agree": 2, "disagree": 0}, "on_each_pair's_order": {"agree": 0, "disagree": 0, "too_close_to_tell": 1}, "mean_difference": 0.045, "mean_absolute_difference_as_percent_of_the_mean_size": 0.0, "mean_absolute_difference_in_changes_between_members_as_percent_of_their_mean_size": null}, "PBEsol against r²SCAN": {"on_each_member's_sign": {"agree": 2, "disagree": 0}, "on_each_pair's_order": {"agree": 0, "disagree": 0, "too_close_to_tell": 1}, "mean_difference": 0.17, "mean_absolute_difference_as_percent_of_the_mean_size": 0.1, "mean_absolute_difference_in_changes_between_members_as_percent_of_their_mean_size": null}}}, {"quantity": "shift from the substrate's own line, of a surface atom that the species has changed, in eV", "methods_and_checks": ["Plane-wave PAW DFT in VASP 6.6.1, as the difference of total energies with and without a core hole, corrected on a surface for the hole's periodic images. Each functional takes the same structure, which r²SCAN+rVV10 in our DFT code relaxed, mostly from a learned potential's proposal. Each element's binding energies are tied to one measured line, so the functionals' agreement on their size shows little, and it's their changes between members that test them. The runs have a frozen core, and on our test molecules r²SCAN's 2p shifts of Al, Si, P and S were on average 6 to 7% larger than all-electron PySCF's, by up to 0.6 eV, and some metals' were off by as large a share or more. A small shift whose initial- and final-state parts nearly cancel can be off by a larger one. A member with unlike atoms of an element gives the sort that its note names. Unless the quantity names an element, that atom can be of another element from one member to the next, as the one that binds comes first. Outside metals each face has its own zero, its vacuum level, so a change of binding energy between faces includes that of their potentials, and spectra wouldn't show it as it stands. Members can differ in their site and coverage, and their own records have the known errors."], "members": [{"member": "MgCp2", "note": "4f7/2 of surface Ir bonded to 9 Ir, and to C of the species; its sort is unchecked against measurements", "r²SCAN": -0.3, "RPBE": -0.29, "PBEsol": -0.29}, {"member": "RuCp2", "note": "4f7/2 of surface Ir bonded to 9 Ir, and to C of the species; its sort is unchecked against measurements", "r²SCAN": -0.08, "RPBE": -0.09, "PBEsol": -0.1}], "agreement": {"margin": 0.1, "all methods": {"on_each_member's_sign": {"agree": 1, "disagree": 0, "too_close_to_tell": 1}, "on_each_pair's_order": {"agree": 1, "disagree": 0}}, "RPBE against r²SCAN": {"on_each_member's_sign": {"agree": 1, "disagree": 0, "too_close_to_tell": 1}, "on_each_pair's_order": {"agree": 1, "disagree": 0}, "mean_difference": 0.0, "mean_absolute_difference_as_percent_of_the_mean_size": 5.3, "mean_absolute_difference_in_changes_between_members_as_percent_of_their_mean_size": 9.1}, "PBEsol against r²SCAN": {"on_each_member's_sign": {"agree": 1, "disagree": 0, "too_close_to_tell": 1}, "on_each_pair's_order": {"agree": 1, "disagree": 0}, "mean_difference": -0.005, "mean_absolute_difference_as_percent_of_the_mean_size": 7.9, "mean_absolute_difference_in_changes_between_members_as_percent_of_their_mean_size": 13.6}}}]}